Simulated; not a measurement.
{"fragment": "SiIN(CH3)2", "formula": "SiC2H6NI", "face": "TiSi(210)", "about": "Part of a network of reactions for the thermal atomic layer deposition of TiSi on itself. The slab was cut from the crystal at rev-vdW-DF2's lattice (a = 6.520, b = 3.632, c = 4.994 Å), and is 8.2 Å thick, with its lowest 56% of atoms held and Si outermost. In rev-vdW-DF2 it had the lowest surface energy of 38 endings of 9 low-index faces that aren't polar, each in its smallest cell, at chemical potentials midway between those of the film's equilibria with its two neighbouring solids. In rev-vdW-DF2's tests of this slab with Cl, CO and an adatom, a finer k-mesh than the energies' moved an energy of adsorption by up to 0.005 eV (0.3%), a wider cell (where the site was the same) by 0.006 eV (0.4%), and more held layers by 0.03 eV (1.6%), where the percentages are of those energies' mean size.", "method": "Plane-wave PAW DFT. rev-vdW-DF2 made the structures and vibrations, from starts that learned potentials proposed, and r²SCAN+rVV10, optB88-vdW and RPBE are single points on those structures. optB88-vdW is close kin to rev-vdW-DF2, so their agreement shows little, and RPBE has no dispersion, so it binds large fragments too weakly. A star marks what is adsorbed. Each fragment is alone in its cell on a clean face, where a film that grows is crowded and rough. Energies are electronic, with no zero-point energy unless they say so. The slab is Ti32Si32, with its lowest 36 atoms held, in a cell of 0.97 nm² by 25 Å, with a dipole correction. Its k-mesh is 2×2 shifted for structures and 3×3 shifted for energies, which are extrapolated from a Gaussian smearing of 0.2 eV. Each energy had a search for lower electronic states. rev-vdW-DF2's also tested for a magnet, and the other methods have spin only where it found one. Free molecules and solids were relaxed in rev-vdW-DF2 too, in cells and meshes of their own, and each method has one cutoff for them and the slab. Atoms count as bonded within 1.22 times the sum of their covalent radii plus 0.1 Å, and hollows of different stacking aren't told apart. Wavenumbers are with the slab held still, so by the reduced mass the stretch of a bond to one of its atoms is too low, by up to about half where that atom is much the lighter.", "search": "The learned potential PET-MAD relaxed 112 starts, which were made by docking it at random sites. It then tried 96 changes to the lowest. Another learned potential relaxed 144 more starts. DFT relaxed 5 of the proposed structures.", "known_errors": ["Against 9 binding energies of H, O and small molecules on Ru, Rh and Ir, derived from measurements, the mean absolute error was 0.33 eV (29% of the mean size) in rev-vdW-DF2, 0.49 (43%) in r²SCAN+rVV10, 0.33 (29%) in optB88-vdW and 0.29 (25%) in RPBE. In rev-vdW-DF2, all of them were too strong. RPBE's error is mostly that of NH₃ and two alkanes, which it binds too weakly or not at all. In rev-vdW-DF2, 7 differences between them of over 0.2 eV (0.61 on average) were 25% off, and 100% had the right sign. So rev-vdW-DF2 missed our pass mark (0.2 eV and 25%, with differences under 50% off and 85% right in sign). Trends between faces are barely tested. No measured case had a halogen, a precursor or a large ligand, or was on Mo or a compound.", "A random 75 early fragments were searched again, about three times as hard and from another seed. In rev-vdW-DF2 that found a state over 0.1 eV lower (3% of a mean formation energy) in 6 of them, by at most 0.8 eV. The larger ones among them had had about 50 to 65 starts on PET-MAD, where later ones have 112."], "first_starts_that_became_something_else_on_PET-MAD": {"SiN(CH3)2* + I*": 31}, "formation_energy_eV": {"reaction": "2 CH4(g) + NH3(g) + SiH4(g) + HI(g) → SiIN(CH3)2* + 5 H2(g)", "rev-vdW-DF2": -0.91, "r²SCAN+rVV10": -0.56, "optB88-vdW": -0.92, "RPBE": 1.04, "range": "1.96 eV, 229% of their mean size (0.36 eV without RPBE)", "signs": "differ, but only by RPBE's"}, "in_rev-vdW-DF2": {"bonded": "N to 1 Ti; Si to 1 Si and 2 Ti; I to 1 Ti", "bonds_to_the_slab_Å": {"N5–Ti(s)": [2.32], "Si10–Ti(s)": [2.43, 2.85], "Si10–Si(s)": [2.67], "I11–Ti(s)": [2.93]}, "own_bonds_Å": {"C1–N5": 1.48, "N5–C6": 1.49, "N5–Si10": 1.84, "Si10–I11": 2.77}, "bader_charge_e": -0.56, "bader_charges_e": {"C1": 0.29, "N5": -1.4, "C6": 0.28, "Si10": 0.65, "I11": -0.47}, "work_function_eV": {"clean": 4.59, "with_it": 4.11}, "d_band_centre_of_the_bonded_atoms_when_clean_eV": 1.03, "largest_move_of_a_slab_atom_Å": 0.2, "wavenumbers_cm-1": "44 50 76 95 106 156 172 199 226 249 298 314 372 424 565 892 1003 1074 1089 1127 1203 1383 1409 1418 1425 1436 1446 2905 2909 2971 2978 3004 3014", "poses_and_their_eV_above_it_on_the_structures_mesh": [["N to 1 Ti; Si to 1 Si and 2 Ti; I to 1 Ti", 0.0], ["N to 1 Ti; Si to 1 Si and 2 Ti; I to 1 Ti", 0.05], ["N to 1 Ti; Si to 1 Si and 2 Ti", 0.13]], "structure_Å": "C1 0.00 0.00 2.60; H2 -0.12 0.50 3.58; H3 -0.03 -1.09 2.74; H4 -0.84 0.30 1.95; N5 1.30 0.37 1.98; C6 2.38 -0.07 2.91; H7 3.35 0.32 2.58; H8 2.17 0.28 3.93; H9 2.43 -1.17 2.91; Si10 1.54 2.08 1.36; I11 -0.41 3.58 2.62; Ti(s) 1.66 -0.28 -0.22; Si(s) 0.03 1.57 -0.78; Ti(s) 2.35 2.80 -0.81; Ti(s) -0.56 4.13 -0.25"}, "run_times": ["a search for a fragment's poses with the learned potential PET-MAD (75 atoms): 287 s on 16 vCPUs (Intel Xeon).", "relaxations with a learned potential, and not DFT (75 atoms): 28 s on one shared H100.", "rev-vdW-DF2 relaxation of a slab, 6 runs (64 to 75 atoms): 52 to 200 s each on 16 vCPUs (AMD EPYC, Intel Xeon).", "rev-vdW-DF2 single point on a slab, with a search for lower electronic states, 3 runs (64 to 75 atoms): 60 to 581 s each on 16 vCPUs (AMD EPYC, Intel Xeon).", "r²SCAN+rVV10 single point on a slab, with a search for lower electronic states, 2 runs (64 to 75 atoms): 260 to 346 s each on 16 vCPUs (Intel Xeon).", "optB88-vdW single point on a slab, with a search for lower electronic states, 2 runs (64 to 75 atoms): 37 to 72 s each on 16 vCPUs (AMD EPYC, Intel Xeon).", "RPBE single point on a slab, with a search for lower electronic states, 2 runs (64 to 75 atoms): 26 to 32 s each on 16 vCPUs (AMD EPYC, Intel Xeon).", "rev-vdW-DF2 force constants of an adsorbate by finite differences in the DFT code, 2 runs (75 atoms): 342 to 423 s each on 16 vCPUs (AMD EPYC)."]}